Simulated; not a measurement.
{"formula": "Na2BaOsO5", "space_group": "Immm", "property": "Bader charges", "method": {"name": "r²SCAN, with Bader's analysis of the density", "program": "our DFT code", "known_error": "In our tests on over 100 crystals, our DFT code's and VASP's mean charges of an element differed by 0.01 e in the median, and by about 0.3 e at most, in perchlorates, where our DFT code's match a calculation with all the electrons."}, "notes": ["A Bader charge is not an oxidation state: in a salt it's usually smaller, and in an alloy it also counts how the atoms share the space.", "Our own script averages the atoms' charges, and gives any maximum of the density on a bond between two like atoms of a non-metal or metalloid to those atoms.", "The values leave out spin–orbit coupling.", "The remaining notes are on the crystal's structure and ground state.", "The magnetic orders were compared without spin–orbit coupling, which is strong on Os, and can change which is lowest.", "r²SCAN can choose the wrong magnetic order, or give one to a crystal that really has none."], "caution": "The crystal's structure or ground state is in some doubt; see the notes after the results.", "values": {"mean_charges_e": {"Na": 0.89, "Ba": 1.6, "Os": 2.53, "O": -1.18}, "mean_basin_volumes_Å3": {"Na": 8.4, "Ba": 23.5, "Os": 9.7, "O": 14.8}}, "structure": {"cell": {"a": 3.883, "b": 5.784, "c": 11.046}, "sites": [["Na", "4i", 0, 0, 0.2805], ["Ba", "2b", 0, 0.5, 0.5], ["Os", "2d", 0.5, 0, 0.5], ["O", "2c", 0.5, 0.5, 0], ["O", "8l", 0, 0.267, 0.1217]], "relaxed_in": "r²SCAN", "starting_structure": "a calculated one from the Alexandria database"}, "ground_state": {"method": "r²SCAN", "program": "our DFT code", "energy_above_hull_meV_per_atom": 57, "magnetic_order": "antiferromagnetic"}, "notes_on_the_results": {"notes": ["The remaining notes are on the crystal's structure and ground state.", "Without a U, the gap in r²SCAN of a compound with moments on an open d shell can be several times too narrow."]}, "run_times": {"this_property": ["Our DFT code, r²SCAN single point with Bader charges (18 atoms, 180 k-points, spin-polarised): 20 s on 16 vCPUs (Intel Xeon)."]}}